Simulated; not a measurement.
{"formula": "Ca2BiHfO6", "space_group": "R3", "property": "electric field gradients and quadrupole couplings", "method": {"name": "r²SCAN", "program": "dft", "known_error": "In our tests on 74 crystals, none a known magnet or with a U, 83 quadrupole couplings lay typically 10% from the measured ones, but small ones can be far off, and in four salts with nearly degenerate d orbitals Fe's Mössbauer splittings were mostly 1.6 to 3 times too large."}, "notes": ["The gradients are for atoms at rest. Vzz is the tensor's principal value of largest size. A coupling is the size of eQVzz/h, for the isotope's tabulated quadrupole moment Q (Stone, IAEA, INDC(NDS)-0833, 2021, and for Bi arXiv:2503.19488). A site's number counts its element's sites in the structure's order. The gradients are calculated with harder PAW data than usual, which can change the gradients at elements other than Bi by about a tenth.", "Spin–orbit coupling is left out, which can move the gradients at and beside Bi and Hf. In our tests it moved some heavy elements' by next to nothing, and Bi's in Bi₂Se₃ by over half.", "The gradients are those of the magnetic state, whose order, uneven filling of the orbitals or slight distortion can give a site a gradient or an asymmetry that the structure's symmetry forbids. Where it makes a site's atoms differ, the largest is given. An NQR line leaves out the hyperfine field of that order, which would split it.", "The remaining notes are on the crystal's structure and ground state.", "r²SCAN can choose the wrong magnetic order, or give one to a crystal that really has none."], "caution": "The crystal's structure or ground state is in some doubt; see the notes after the results.", "structure": {"cell": {"a": 5.738, "c": 14.712}, "sites": [["Ca", "3a", 0, 0, 0], ["Ca", "3a", 0, 0, 0.4976], ["Bi", "3a", 0, 0, 0.2207], ["Hf", "3a", 0, 0, 0.7184], ["O", "9b", 0.0599, 0.7201, 0.7837], ["O", "9b", 0.0696, 0.3705, 0.2885]], "relaxed_in": "r²SCAN", "starting_structure": "a calculated one from the Alexandria database"}, "values": {"sites": {"Ca1": {"Vzz_1e21_V_per_m2": 3.03, "asymmetry": 0.0, "isotope": "43Ca", "quadrupole_coupling_size_MHz": 2.99, "highest_NQR_line_MHz": 0.641}, "Ca2": {"Vzz_1e21_V_per_m2": 2.1, "asymmetry": 0.0, "isotope": "43Ca", "quadrupole_coupling_size_MHz": 2.07, "highest_NQR_line_MHz": 0.443}, "Bi": {"Vzz_1e21_V_per_m2": 6.09, "asymmetry": 0.0, "Vzz_axis": "along c", "isotope": "209Bi", "quadrupole_coupling_size_MHz": 62.1, "highest_NQR_line_MHz": 10.4}, "Hf": {"Vzz_1e21_V_per_m2": 4.93, "asymmetry": 0.11, "isotope": "177Hf", "quadrupole_coupling_size_MHz": 402, "highest_NQR_line_MHz": 85.9}, "O1": {"Vzz_1e21_V_per_m2": 5.2, "asymmetry": 0.11, "isotope": "17O", "quadrupole_coupling_size_MHz": 3.22, "highest_NQR_line_MHz": 0.963}, "O2": {"Vzz_1e21_V_per_m2": 7.56, "asymmetry": 0.02, "isotope": "17O", "quadrupole_coupling_size_MHz": 4.68, "highest_NQR_line_MHz": 1.4}}}, "ground_state": {"method": "r²SCAN", "program": "dft", "energy_above_hull_meV_per_atom": 74, "magnetic_order": "antiferromagnetic"}, "notes_on_the_results": {"notes": ["By Löwdin's projections, Bi's p orbital along the axis of Vzz holds 0.55 electrons, and the two across it 0.55 each on average. These counts move charge from anions to cations, so they compare only between sites with like neighbours, and to about 0.03 electron. In our tests an imbalance of under 0.2 electron followed the gradient poorly.", "The remaining notes are on the crystal's structure and ground state.", "In r²SCAN, a gap as narrow as this crystal's is often half the real one, or less.", "By the formula's charges, its Bi has a partly filled s shell, so in the real crystal those ions may split into two valences, and have no moments. In our tests the lowest forms of BaBiO₃, SrBiO₃ and BiO₂ had two Bi sites and no moments."]}, "run_times": {"this_property": ["r²SCAN single point with electric field gradients (20 atoms, 392 k-points, spin-polarised, 800 eV cutoff): 27 min on 16 vCPUs (AMD EPYC).", "r²SCAN single point (20 atoms, 392 k-points, spin-polarised): 4.2 min on 16 vCPUs (AMD EPYC).", "Together these used 8.3 vCPU-hours."]}}